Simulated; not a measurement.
{"formula": "La2Pt9Ga16", "space_group": "Immm", "property": "electric field gradients and quadrupole couplings", "method": {"name": "r²SCAN", "program": "our DFT code", "known_error": "In our tests on 74 crystals, 83 quadrupole couplings of various elements lay typically 10% from the measured ones, and within 25% four times in five, though small ones can be far off."}, "notes": ["The gradients are for atoms at rest. Vzz is the tensor's principal value of largest size. A coupling is the size of eQVzz/h, for the isotope's tabulated quadrupole moment Q (Stone, IAEA, INDC(NDS)-0833, 2021). A site's number counts its element's sites in the structure's order. The gradients are calculated with harder PAW data than usual, which can change the gradients at elements other than Pt by about a tenth.", "Spin–orbit coupling is left out, which can move the gradients at and beside Pt. In our tests it moved some heavy elements' by next to nothing, and Bi's in Bi₂Se₃ by over half."], "caution": "Some of these results are doubtful; see the notes after them.", "structure": {"cell": {"a": 4.116, "b": 12.464, "c": 18.193}, "sites": [["La", "4i", 0, 0, 0.2237], ["Pt", "2a", 0, 0, 0], ["Pt", "4h", 0, 0.2294, 0.5], ["Pt", "4j", 0.5, 0, 0.3679], ["Pt", "8l", 0, 0.3123, 0.3434], ["Ga", "4g", 0, 0.3954, 0], ["Ga", "4j", 0.5, 0, 0.0863], ["Ga", "8l", 0, 0.1165, 0.3874], ["Ga", "8l", 0, 0.1723, 0.0748], ["Ga", "8l", 0, 0.3097, 0.2055]], "relaxed_in": "r²SCAN", "starting_structure": "a guess, made by putting other elements into another crystal's structure, and relaxing or resizing it with learned potentials"}, "values": {"sites": {"La": {"Vzz_1e21_V_per_m2": -7.08, "asymmetry": 0.36, "isotope": "139La", "quadrupole_coupling_size_MHz": 35.3, "highest_NQR_line_MHz": 7.46}, "Ga1": {"Vzz_1e21_V_per_m2": 0.63, "asymmetry": 0.03, "isotope": "69Ga", "quadrupole_coupling_size_MHz": 2.62, "highest_NQR_line_MHz": 1.31}, "Ga2": {"Vzz_1e21_V_per_m2": 2.59, "asymmetry": 0.07, "isotope": "69Ga", "quadrupole_coupling_size_MHz": 10.7, "highest_NQR_line_MHz": 5.37}, "Ga3": {"Vzz_1e21_V_per_m2": 5.12, "asymmetry": 0.79, "isotope": "69Ga", "quadrupole_coupling_size_MHz": 21.2, "highest_NQR_line_MHz": 11.6}, "Ga4": {"Vzz_1e21_V_per_m2": 6.59, "asymmetry": 0.41, "isotope": "69Ga", "quadrupole_coupling_size_MHz": 27.2, "highest_NQR_line_MHz": 14.0}, "Ga5": {"Vzz_1e21_V_per_m2": -3.32, "asymmetry": 0.26, "isotope": "69Ga", "quadrupole_coupling_size_MHz": 13.7, "highest_NQR_line_MHz": 6.94}}}, "ground_state": {"method": "r²SCAN", "program": "our DFT code", "energy_above_hull_meV_per_atom": 10, "magnetic_order": "none"}, "notes_on_the_results": {"notes": ["At Pt1, a coarser mesh of k-points changes the gradient by 11%.", "At Pt3, a coarser mesh of k-points changes the gradient by 21%.", "At Pt4, a coarser mesh of k-points changes the gradient by 21%.", "By Löwdin's projections, Pt1's d orbitals hold 8.99 electrons, and dxy + dx²−y² − (dxz + dyz)/2 − dz² is +0.02, with z along the axis of Vzz; Pt2's d orbitals hold 9.00 electrons, and dxy + dx²−y² − (dxz + dyz)/2 − dz² is +0.02, with z along the axis of Vzz; Pt4's d orbitals hold 8.96 electrons, and dxy + dx²−y² − (dxz + dyz)/2 − dz² is −0.01, with z along the axis of Vzz. These counts move charge from anions to cations, so they compare only between sites with like neighbours, and to about 0.03 electron. A positive imbalance makes Vzz more positive, but uneven p orbitals, which aren't counted, often outweigh it.", "The gradient at Pt1, Pt2, Pt3 and Pt4 is what is left of large parts that cancel. In our repeats of gradients over 0.3 × 10²¹ V/m² that passed our other checks, our DFT code's and VASP's sizes differed by over a quarter at 3 of 36 sites of Pd and 12 of 55 of Pt.", "At La, Ga1, Ga2, Ga3, Ga4 and Ga5, a coarser mesh of k-points may change the gradient by up to a quarter, or by 0.04 × 10²¹ V/m² where it is small."]}, "run_times": {"this_property": ["Our DFT code, r²SCAN single point with electric field gradients, 2 runs (27 atoms, 800 eV cutoff): 1.8 min (144 k-points) and 2.7 min (216 k-points) on 16 vCPUs (Intel Xeon).", "Our DFT code, r²SCAN single point (27 atoms, 192 k-points): 1.9 min on 16 vCPUs (Intel Xeon).", "Together these used 1.7 vCPU-hours."]}}